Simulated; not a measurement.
{"formula": "CuMoO4", "space_group": "P-1", "property": "refractive index and optical absorption", "method": {"name": "r²SCAN by independent particles, moved to HSE06's gap, without excitons, local fields, phonons or spin–orbit coupling", "program": "dft", "known_error": "We have no test on magnets, and in our tests on 54 other crystals with direct gaps over 1.2 eV, it missed the refractive index measured below the gap by 3% on average."}, "notes": ["The onsets share the error of HSE06's gap. In our tests on nine magnetic oxides of copper, HSE06's gap was always wider than the measured one, by 1.4 eV on average.", "Coordinates of k are in the reciprocal axes of the conventional cell.", "The remaining notes are on the crystal's structure and ground state.", "r²SCAN can choose the wrong magnetic order, or give one to a crystal that really has none."], "caution": "Some of these results are doubtful; see the notes after them.", "structure": {"cell": {"a": 6.758, "b": 8.354, "c": 9.966, "alpha": 97.27, "beta": 106.67, "gamma": 100.89}, "sites": [["Cu", "2i", 0.0387, 0.117, 0.2624], ["Cu", "2i", 0.2481, 0.699, 0.9073], ["Cu", "2i", 0.453, 0.2942, 0.5102], ["Mo", "2i", 0.007, 0.727, 0.3949], ["Mo", "2i", 0.3017, 0.4191, 0.1542], ["Mo", "2i", 0.4921, 0.9629, 0.7506], ["O", "2i", -0.0009, 0.091, 0.6789], ["O", "2i", 0.0494, 0.2772, 0.1343], ["O", "2i", 0.0845, 0.444, 0.7418], ["O", "2i", 0.1563, 0.2892, 0.4911], ["O", "2i", 0.2459, 0.8559, 0.7779], ["O", "2i", 0.2452, 0.5667, 0.0503], ["O", "2i", 0.2745, 0.7359, 0.4997], ["O", "2i", 0.3425, 0.162, 0.3162], ["O", "2i", 0.3426, 0.9265, 0.0869], ["O", "2i", 0.4346, 0.1052, 0.6448], ["O", "2i", 0.4325, 0.5203, 0.3327], ["O", "2i", 0.4669, 0.3095, 0.0911]], "relaxed_in": "r²SCAN", "starting_structure": "a calculated one from the Materials Project"}, "values": {"refractive_index_at_long_wavelengths": 1.97, "electronic_permittivity": 3.89, "refractive_index_at_589_nm": 2.02, "refractive_index_at_589_nm_by_polarisation": {"at 41° from b": 1.98, "at 35° from c": 2.03, "at 35° from a": 2.06}, "birefringence_at_long_wavelengths": 0.069, "birefringence_at_589_nm": 0.078, "abbe_number": 28, "onset_of_direct_absorption_at_1_per_μm_eV": 3.86, "onset_above_band_gap_eV": 0.08, "onset_of_direct_absorption_at_10_per_μm_eV": 4.6, "direct_absorption_at_589_nm_per_μm": 0, "efficiency_of_an_ideal_solar_cell_0.5_μm_thick_by_direct_absorption_percent": 0.2}, "ground_state": {"method": "r²SCAN", "program": "dft", "energy_above_hull_meV_per_atom": 10, "magnetic_order": "ferrimagnetic", "kind_of_order_is_decided_in_this_method": false}, "notes_on_the_results": {"notes": ["Every transition is moved up by 2.58 eV, which makes the least direct gap 3.82 eV, as in HSE06. The band gap in HSE06 is 3.78 eV, and without phonons nothing is absorbed between the two.", "The transition across r²SCAN's least direct gap, at a point near k = (0.32, 0.28, −0.55), is forbidden or nearly so: its Kane energy 2|p|²/m is under 0.01 eV. The first transition at that point whose mean Kane energy is 1 eV or more lies 2.92 eV higher.", "The polarisations' onsets lie close together: their spread, from where one reaches 1 per μm to where all do, is 0.03 eV.", "Up to 11 eV, the mean ε₂, smoothed, has peaks of 0.99 at 4.7 eV, 5.1 at 7.8 eV and 5.6 at 8.7 eV.", "The shift exceeds the gap that it corrects, so the strength of the absorption near the edge is uncertain. Where that absorption is strong, the index is uncertain too, even at long wavelengths. In a magnet one shift for all transitions is crude, and those within an ion's own shell, which colour many such crystals, are missing.", "The remaining notes are on the crystal's structure and ground state.", "The crystal lies 10 meV per atom above another structure of this formula, a measured one (COD 1535336) in space group P-1 too but with its atoms arranged differently.", "The magnetic order is undecided, since the lowest states are too close to rank with confidence.", "Without a U, the gap in r²SCAN of a compound with moments on an open d shell can be several times too narrow."]}, "run_times": {"this_property": ["HSE06 single point with band energies (36 atoms, 18 k-points, bands at 3 k-points, spin-polarised): 89 s on 32 vCPUs (AMD EPYC).", "r²SCAN single point with independent-particle optics, 2 runs (36 atoms, 96 k-points, spin-polarised): 2.7 min (1 k-point for the optics, 77 empty bands) and 32 min (140 empty bands) on 16 vCPUs (AMD EPYC).", "Together these used 10 vCPU-hours."]}}